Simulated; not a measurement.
{"formula": "FeSe2", "space_group": "Pnnm", "property": "Seebeck coefficient against doping and temperature", "of": {"carriers": "electrons"}, "method": {"name": "Boltzmann equation at a constant relaxation time, on HSE06's bands with spin–orbit coupling", "program": "The DFT code and BoltzTraP2 26.3.1", "known_error": "In our tests on 16 doped crystals with gaps under 1 eV in r²SCAN, it missed 66 measured coefficients by 20 μV/K in the median, and nine in ten by under 70. Our tests had bands that were fitted to HSE06's levels at fewer k-points."}, "notes": ["Each mass is that of one parabolic band with as many electrons and the same conductivity or Seebeck coefficient.", "The values without an axis are for grains of all orientations side by side.", "While one sign of carrier conducts, the coefficient depends on how the relaxation time changes with energy, and not on its length. The second set of values has scattering in proportion to the density of states, which in doped crystals missed measurements by more, nearly always falling short, and sometimes had the wrong sign.", "Doping only moves the Fermi level in the static crystal's bands, which is crude at 10²¹ per cm³. Phonon drag and polarons are left out, and whether the crystal can be so doped or so heated isn't calculated."], "structure": {"cell": {"a": 4.783, "b": 5.759, "c": 3.583}, "sites": [["Fe", "2a", 0, 0, 0], ["Se", "4g", 0.2133, 0.3697, 0]], "relaxed_in": "r²SCAN", "starting_structure": "a measured one from the Crystallography Open Database"}, "values": {"net_doping_per_cm3": [1e+18, 1e+19, 1e+20, 1e+21], "seebeck_coefficient_microvolt_per_K": {"300 K": [-491, -296, -123, -54], "600 K": [-598, -401, -217, -121], "900 K": [-701, -504, -315, -178]}, "seebeck_coefficient_with_scattering_by_density_of_states_microvolt_per_K": {"300 K": [-439, -245, -80, 23], "600 K": [-528, -331, -144, -1], "900 K": [-598, -400, -208, -44]}, "seebeck_coefficient_by_axis_microvolt_per_K": {"a": {"300 K": [-494, -299, -126, -72], "600 K": [-610, -414, -232, -158], "900 K": [-736, -539, -351, -219]}, "b": {"300 K": [-489, -294, -121, -64], "600 K": [-601, -404, -222, -135], "900 K": [-712, -515, -327, -192]}, "c": {"300 K": [-490, -295, -123, -38], "600 K": [-590, -393, -207, -86], "900 K": [-673, -475, -284, -134]}}, "conductivity_over_relaxation_time_1e18_per_ohm_m_s": {"300 K": [0.046, 0.46, 4.3, 29], "600 K": [0.04, 0.4, 3.7, 25], "900 K": [0.029, 0.29, 2.7, 20]}, "conductivity_over_relaxation_time_by_axis_1e18_per_ohm_m_s": {"a": {"300 K": [0.033, 0.33, 3.1, 22], "600 K": [0.029, 0.29, 2.8, 22], "900 K": [0.023, 0.23, 2.3, 19]}, "b": {"300 K": [0.039, 0.38, 3.6, 25], "600 K": [0.033, 0.33, 3.1, 22], "900 K": [0.025, 0.24, 2.4, 18]}, "c": {"300 K": [0.068, 0.67, 6.3, 40], "600 K": [0.057, 0.57, 5.3, 32], "900 K": [0.038, 0.38, 3.6, 23]}}, "undoped_seebeck_coefficient_microvolt_per_K": {"900 K": 182}, "undoped_seebeck_coefficient_with_scattering_by_density_of_states_microvolt_per_K": {"900 K": 380}, "undoped_seebeck_coefficient_by_axis_microvolt_per_K": {"a": {"900 K": 224}, "b": {"900 K": 47}, "c": {"900 K": 229}}, "undoped_conductivity_over_relaxation_time_1e18_per_ohm_m_s": {"900 K": 0.00044}, "undoped_conductivity_over_relaxation_time_by_axis_1e18_per_ohm_m_s": {"a": {"900 K": 0.00039}, "b": {"900 K": 0.00033}, "c": {"900 K": 0.00062}}, "undoped_carriers_of_each_sign_per_cm3": {"900 K": 6200000000000000.0}, "fermi_level_above_the_conduction_band_bottom_eV": {"300 K": [-0.08, -0.02, 0.07, 0.27], "600 K": [-0.23, -0.11, 0.03, 0.22], "900 K": [-0.42, -0.24, -0.05, 0.16]}, "conductivity_mass_in_electron_masses": {"300 K": [0.61, 0.61, 0.65, 0.97], "600 K": [0.71, 0.71, 0.75, 1.1], "900 K": [0.98, 0.99, 1.0, 1.4]}, "seebeck_mass_in_electron_masses": {"300 K": [0.98, 0.98, 1.0, 1.8], "600 K": [1.1, 1.1, 1.2, 2.3], "900 K": [1.7, 1.7, 1.8, 2.6]}, "highest_power_factor_over_relaxation_time_1e10_W_per_m_K2_s": {"300 K": 8.5, "600 K": 37, "900 K": 65}, "doping_at_that_power_factor_per_cm3": {"300 K": 1e+21, "600 K": 1e+21, "900 K": 1e+21}, "seebeck_coefficient_at_that_power_factor_microvolt_per_K": {"300 K": -54, "600 K": -121, "900 K": -178}, "with_a_coefficient_of_at_least_100_microvolt_per_K": {"highest_power_factor_over_relaxation_time_1e10_W_per_m_K2_s": {"300 K": 6.6}, "doping_at_that_power_factor_per_cm3": {"300 K": 8e+19}, "seebeck_coefficient_at_that_power_factor_microvolt_per_K": {"300 K": -135}}, "gap_of_these_bands_eV": 1.58}, "ground_state": {"method": "r²SCAN", "program": "dft", "energy_above_hull_meV_per_atom": null, "magnetic_order": "none"}, "notes_on_the_results": {"notes": ["HSE06's levels were calculated at every k-point. A rough fit to them, from r²SCAN's bands, served only to choose the first of those k-points.", "The bands have a gap of 1.58 eV, against a gap of 0.77 eV in r²SCAN with spin–orbit coupling.", "Within 0.3 eV of their bottom, the conduction bands have minima at a point near k = (0, 0.36, 0) (2 valleys). Here k is in the reciprocal axes of the conventional cell. Valleys with a barrier of under 15 meV between them count as one. Where two bands cross, the interpolation can make the crossing look like a valley.", "The sums count the calculated bands' states within 1.2 eV of the band edges, with BoltzTraP2's limit on the Fermi function's argument (fd._FD_XMAX) set to 60. For the second set, our script finds the mean squared velocity at each energy in bins of 0.005 meV, on up to eight randomly shifted k-meshes.", "BoltzTraP2 interpolated the bands from 320 k-points that symmetry leaves distinct, and misses further points near the edges by about 3 meV. As a check, the sums were repeated with those further points in the interpolation, with other random shifts. That changes the given tables of Seebeck coefficients and conductivities by 2% or less, with a coefficient's size taken as at least 86 μV/K and at most 500.", "The undoped values hang on the gap, and the coefficient above all on the assumption that electrons and holes have the same relaxation time. At 900 K they hold only for a perfect crystal, since a real one's defects can outnumber so few carriers. At 300 and 600 K so few carriers cross the gap that they aren't given.", "The highest power factor is sought among the dopings of 10¹⁷ to 10²¹ per cm³ that give the coefficient the carriers' own sign, and leave the Fermi level within 0.5 eV of the gap. At 300, 600 and 900 K it is still rising at one of those limits. At 300 K its coefficient is under 100 μV/K in size, so the carriers' own conduction of heat would leave a poor thermoelectric.", "The remaining notes are on the crystal's structure and ground state.", "At its size, the gap in r²SCAN is typically 20 to 40% too narrow, by our tests, and can be under half the real one."]}, "run_times": {"this_property": ["r²SCAN+SOC single point with band energies, 7 runs (6 atoms, 200 k-points): from 12 s (bands at 46 k-points) to 16 s (bands at 99 k-points) on 16 vCPUs (AMD EPYC), summing to 97 s.", "r²SCAN+SOC single point with band energies, 2 runs (6 atoms, 200 k-points): 19 s (bands at 14 k-points) and 22 s (bands at 16 k-points) on 4 vCPUs (AMD EPYC).", "Gaussian-process model of a hybrid's correction to the bands, 5 runs: 1 to 2 s each on 4 vCPUs (Intel Xeon), summing to 9 s.", "HSE06+SOC single point with band energies, 4 runs (6 atoms, 54 k-points, light settings): from 37 s (bands at 13 k-points) to 42 s (bands at 18 k-points) on 16 vCPUs (AMD EPYC), summing to 2.6 min.", "HSE06+SOC single point with band energies, 4 runs (6 atoms, 54 k-points, light settings): from 2.4 min (bands at 11 k-points) to 8.4 min (bands at 143 k-points) on 16 vCPUs (Intel Xeon), summing to 25 min.", "BoltzTraP2, band interpolation and Boltzmann transport, 2 runs (6 atoms, 8 bands): 21 s (320 irreducible k-points) and 21 s (360 irreducible k-points) on 4 vCPUs (Intel Xeon).", "BoltzTraP2, band interpolation and search for valleys (6 atoms, 8 bands, 320 irreducible k-points): 5 s on 4 vCPUs (Intel Xeon).", "Together these used 7.9 vCPU-hours."]}}